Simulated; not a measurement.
{"formula": "HgBeTe2", "space_group": "I-42d", "property": "infrared spectrum", "method": {"name": "r²SCAN+rVV10, from the harmonic vibrations at Γ and the Born charges, with the response to a field in r²SCAN", "program": "dft", "known_error": "In our tests of r²SCAN on 200 measured infrared and Raman lines of 41 crystals, half of the frequencies were within 1.6% and nine in ten within 7%, soft ones worst, but no intensity was compared with a measurement."}, "notes": ["By symmetry, the optical modes are A1 + 3B1, seen in Raman spectra alone; 3B2 + 6E, seen in both Raman and infrared spectra; and 2A2, seen in neither.", "Only a few kinds of bond are examined in naming a mode's motion, so it may also stretch others.", "The lines are at their harmonic, transverse frequencies. Stability away from Γ wasn't calculated. Intensities are areas, averaged over directions and for a mole of the formula as it's written. A relative one has the largest as 100, and is null where symmetry forbids the line. Brackets give the direction of the field that is absorbed. Only the main shares of the kinetic energy are given.", "The values leave out spin–orbit coupling.", "The remaining notes are on the crystal's structure and ground state.", "The gap in r²SCAN+rVV10 is typically 20 to 30% too narrow, by our tests.", "With spin–orbit coupling a gap in r²SCAN+rVV10 is usually too narrow, so it needn't be nearer the real one than the gap without."], "values": {"infrared_active_lines": 9, "strongest_line_cm-1": 435, "its_intensity_km_per_mol": 565, "total_intensity_km_per_mol": 1088, "highest_polar_longitudinal_frequency_cm-1": 450, "lines": [{"frequency_cm-1": 32, "symmetry": "E (⊥ c)", "relative_intensity": 0, "raman_active": true, "kinetic_energy": "Hg 72%, Te 27%"}, {"frequency_cm-1": 47, "symmetry": "B1", "relative_intensity": null, "raman_active": true, "kinetic_energy": "Hg 85%"}, {"frequency_cm-1": 50, "symmetry": "B2 (∥ c)", "relative_intensity": 5, "raman_active": true, "kinetic_energy": "Te 51%, Hg 45%"}, {"frequency_cm-1": 80, "symmetry": "E (⊥ c)", "relative_intensity": 12, "raman_active": true, "kinetic_energy": "Te 61%, Hg 35%"}, {"frequency_cm-1": 130, "symmetry": "E (⊥ c)", "relative_intensity": 10, "raman_active": true, "kinetic_energy": "Te 75%, Hg 24%"}, {"frequency_cm-1": 131, "symmetry": "A1", "relative_intensity": null, "raman_active": true, "kinetic_energy": "Te 100%"}, {"frequency_cm-1": 131, "symmetry": "A2", "relative_intensity": null, "raman_active": false, "kinetic_energy": "Te 100%"}, {"frequency_cm-1": 137, "symmetry": "E (⊥ c)", "relative_intensity": 1, "raman_active": true, "kinetic_energy": "Te 74%, Hg 26%"}, {"frequency_cm-1": 140, "symmetry": "B2 (∥ c)", "relative_intensity": 4, "raman_active": true, "kinetic_energy": "Te 87%"}, {"frequency_cm-1": 144, "symmetry": "B1", "relative_intensity": null, "raman_active": true, "kinetic_energy": "Te 84%, Hg 15%"}, {"frequency_cm-1": 146, "symmetry": "A2", "relative_intensity": null, "raman_active": false, "kinetic_energy": "Te 100%"}, {"frequency_cm-1": 401, "symmetry": "E (⊥ c)", "relative_intensity": 3, "raman_active": true, "kinetic_energy": "Be 96%", "motion": "stretches Be–Te"}, {"frequency_cm-1": 427, "symmetry": "B2 (∥ c)", "relative_intensity": 57, "raman_active": true, "kinetic_energy": "Be 93%", "motion": "stretches Be–Te"}, {"frequency_cm-1": 435, "symmetry": "E (⊥ c)", "relative_intensity": 100, "raman_active": true, "kinetic_energy": "Be 97%", "motion": "stretches Be–Te"}, {"frequency_cm-1": 458, "symmetry": "B1", "relative_intensity": null, "raman_active": true, "kinetic_energy": "Be 99%", "motion": "stretches Be–Te"}]}, "structure": {"cell": {"a": 6.127, "c": 11.804}, "sites": [["Hg", "4a", 0, 0, 0], ["Be", "4b", 0, 0, 0.5], ["Te", "8d", 0.3021, 0.25, 0.125]], "relaxed_in": "r²SCAN+rVV10", "starting_structure": "a calculated one from the Alexandria database"}, "ground_state": {"method": "r²SCAN+rVV10", "program": "dft", "energy_above_hull_meV_per_atom": 13, "magnetic_order": "none"}, "notes_on_the_results": {"notes": ["The Born charges, as means over directions and each element's atoms, are 2.66 for Hg, 1.52 for Be and −2.09 for Te."]}, "run_times": {"this_property": ["r²SCAN+rVV10 finite-difference Γ-point phonons with their ground state (8 atoms, 5×5×5 k-mesh): 49 s on 16 vCPUs (AMD EPYC).", "r²SCAN DFPT permittivity and Born charges with their ground state (8 atoms, 5×5×5 k-mesh, 7×7×7 k-mesh for the density and further k-points of its own for the field's response): 41 s on 16 vCPUs (AMD EPYC).", "Together these used 24 vCPU-minutes."]}}